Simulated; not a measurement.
{"formula": "CoIrSb2", "space_group": "P-3m1", "property": "Mössbauer parameters", "of": {"nucleus": "193Ir"}, "method": {"name": "r²SCAN", "program": "dft", "known_error": "These runs use the DFT code's usual PAW data, as the ground state did."}, "notes": ["The hyperfine field rests on the calculated magnetic order, leaves out its orbital and dipolar parts, which can be as large, and isn't given as a value. It has hardly been tested at this nucleus, and may be several times off.", "Spin–orbit coupling is left out, which can move the gradients at and beside Ir and Sb. In our tests it moved some heavy elements' by next to nothing, and Bi's in Bi₂Se₃ by over half.", "The gradients are those of the magnetic state, whose order, uneven filling of the orbitals or slight distortion can give a site a gradient or an asymmetry that the structure's symmetry forbids.", "The remaining notes are on the crystal's structure and ground state.", "r²SCAN puts the magnetic metals Cr, Fe and Co too low in energy beside many of their compounds, so one that has been made can seem unstable, most of all where that element is among its competing phases."], "caution": "The crystal's structure or ground state is in some doubt; see the notes after the results.", "structure": {"cell": {"a": 3.964, "c": 5.335}, "sites": [["Co", "1a", 0, 0, 0], ["Ir", "1b", 0, 0, 0.5], ["Sb", "2d", "1/3", "2/3", 0.2368]], "relaxed_in": "r²SCAN", "starting_structure": "a calculated one from the Alexandria database"}, "values": {"sites": {"Ir": {"isomer_shift_mm_per_s": -0.19, "quadrupole_splitting_mm_per_s": -2.05, "Vzz_1e21_V_per_m2": -13.3, "asymmetry": 0.03, "Vzz_axis": "along c (towards a neighbouring Co)", "contact_hyperfine_field_T": null}}}, "ground_state": {"method": "r²SCAN", "program": "dft", "energy_above_hull_meV_per_atom": 179, "magnetic_order": "antiferromagnetic"}, "notes_on_the_results": {"notes": ["The parameters are for atoms at rest. Velocities are for the γ ray of 73 keV. The splitting has the sign of eQVzz, for the ground level's tabulated quadrupole moment Q of +751 mb (Stone, IAEA, INDC(NDS)-0833, 2021).", "At Ir the calculation gives a contact hyperfine field of size 27.6 T.", "By Löwdin's projections in the DFT code, Ir's d orbitals hold 8.23 electrons, and dxy + dx²−y² − (dxz + dyz)/2 − dz² is +0.13, with z along the axis of Vzz. These counts move charge from anions to cations, so they compare only between sites with like neighbours, and to about 0.03 electron. A positive imbalance makes Vzz more positive, but uneven p orbitals, which aren't counted, often outweigh it.", "The isomer shift is against Ir metal, from the density at the nucleus by a straight line that is fitted to the measured shifts of 7 sites. So few sites make the known error itself unsure, and five of them are complex ions, which we calculated in salts of our own choice.", "The remaining notes are on the crystal's structure and ground state.", "Only some starts reach its moments, and DFT often gives such a metal moments that the real one lacks, so this one's may not be real."]}, "run_times": {"this_property": ["r²SCAN single point with electric field gradients (8 atoms, 2,640 k-points, spin-polarised): 89 s on 16 vCPUs (Intel Xeon).", "r²SCAN single point with electric field gradients on a coarser k-mesh as a check (8 atoms, 1,260 k-points, spin-polarised): 1.9 min on 16 vCPUs (Intel Xeon).", "r²SCAN single point (8 atoms, 1,944 k-points, spin-polarised): 1.8 min on 16 vCPUs (AMD EPYC).", "Together these used 84 vCPU-minutes."]}}